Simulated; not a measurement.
{"step": "Ir(cod)(Cp)* → Ir(cyclo[CCHCHCHCH])(cod)* + H*", "covered_by": "O*, 14 in the cell, or 7.7 a nm²", "abbreviations": {"cod": "1,5-cyclooctadiene, C8H12", "Cp": "cyclopentadienyl, C5H5"}, "face": "Ir(211)", "about": "Part of a network of reactions for the thermal atomic layer deposition of Ir on itself. The slab was cut from the crystal at rev-vdW-DF2's lattice (a = 3.859 Å), and is 8.5 Å thick, with its lowest 50% of atoms held. It has (111) terraces three atoms wide, between (100) steps. In rev-vdW-DF2's tests of this slab with Cl, CO and an adatom, a finer k-mesh than the energies' moved an energy of adsorption by up to 0.008 eV (0.4%), a wider cell (where the site was the same) by 0.009 eV (0.5%), and more held layers by 0.02 eV (1.2%), where the percentages are of those energies' mean size.", "method": "Plane-wave PAW DFT in our DFT code. rev-vdW-DF2 made the structures and vibrations, from starts that learned potentials proposed, and r²SCAN+rVV10, optB88-vdW and RPBE are single points on those structures. optB88-vdW is close kin to rev-vdW-DF2, so their agreement shows little. RPBE has no dispersion, so it binds large fragments too weakly, to the slab and to each other. A star marks what is adsorbed. Energies are electronic, with no zero-point energy unless they say so. PET-MAD ran with D3 dispersion. The slab is Ir120, with its lowest 60 atoms held, in a cell of 1.82 nm² by 30 Å, with a dipole correction. Its k-mesh is 2×2 shifted for structures and 2×2 shifted for energies, which are extrapolated from a Gaussian smearing of 0.2 eV. Each energy had a search for lower electronic states. rev-vdW-DF2's also tested for a magnet, and the other methods have spin only where it found one. In a bond or a structure the slab's atoms are marked (s) and the layer's (l), and z is from the slab's highest atom under the layer alone. Atoms count as bonded within 1.22 times the sum of their covalent radii plus 0.1 Å, and hollows of different stacking aren't told apart. Wavenumbers are with the slab held still, so by the reduced mass the stretch of a bond to one of its atoms is too low, by up to about half where that atom is much the lighter. The layer is held still too, so the stretch of a heavy atom's bond to one of its light atoms can be several times too low. The layer's copies are spectators, and whatever the equation names is added to them. Every structure has that same count, which stay whole on the slab but are arranged anew, and its energy is taken against the layer alone, as its own search arranged it, which needn't be the lowest way. What is added can squeeze the spectators into the rest of a small cell, which can cost more than on a wide face at this coverage. Only a metal atom that is added, bare or in a complex, may bond to spectators, and not if one of its ligands is their like. Any other bond to one counts as another species, and so as another step. Whether such a layer would form, or last at a process's temperature, isn't tested here. Each reactant and product is at its lowest found, in a cell of its own with the whole layer. But Ir(cod)(Cp)* was sought by landing the free molecule, so a lower form may lie behind a barrier. A path may pass through such a form, and the values still count from the given one.", "the_layer_alone_in_rev-vdW-DF2": {"copies_by_their_bonds": {"O to 2 Ir": 10, "O to 3 Ir": 4}}, "search": "The learned potential PET-MAD began 18 scans and 40 guesses with the bonds half made, tried tops in 80 further arrangements of the spectators, and refined the lowest. A further search put DFT's top on the clean face among the spectators. DFT tried only the lowest few paths, and a lower one may exist. Moves between sites, of the spectators too, are taken to be faster than the step.", "known_errors": ["Against 15 barriers of small molecules on Ru, Rh, Ir and NiAl, derived from measurements (three are those of functionals that match molecular beams, one of them RPBE), the mean absolute error was 0.41 eV (46% of the mean size) in rev-vdW-DF2, 0.50 (55%) in r²SCAN+rVV10, 0.35 (39%) in optB88-vdW and 0.16 (18%) in RPBE. On average rev-vdW-DF2 put the 7 from the gas 0.56 eV (77%) too low, the 5 splittings on the surface 0.29 eV (31%) too low and the 3 recombinations 0.28 eV (22%) too high. In rev-vdW-DF2, 29 differences between them of over 0.2 eV (0.87 on average) were 58% off, and 86% had the right sign. So rev-vdW-DF2 missed our pass mark (0.2 eV and 25%, with differences under 50% off and 85% right in sign). RPBE met it. Trends between faces are barely tested. No measured case had a halogen, a precursor or a large ligand, or was on Mo or a silicide.", "In all 26 whole reactions that were checked against tabulated enthalpies (of metal halides, carbonyls and RuO₄), all four methods put the way from the gaseous precursor to the film too far uphill, by a mean 1.6 to 1.9 eV a molecule (47% to 57% of the mean size). Their spread doesn't show this error, and how it's shared among the steps is unknown.", "That check is of clean faces. Among spectators only two values were checked, water's binding among O on Ru and CO's barrier to burning among O on Rh (with 0.44 of a layer, against the measured 0.5), and the mean absolute error was 0.18 eV (20% of the mean size) in rev-vdW-DF2, 0.33 (37%) in r²SCAN+rVV10, 0.18 (21%) in optB88-vdW and 0.27 (30%) in RPBE. These are too few for a pass.", "A lower arrangement may exist. A fragment that is no step's reactant has seldom had such a start.", "Of 161 random states and tops on covered faces, a search twice as long from another seed found one lower by over 0.1 eV for 29 (18%), by 1.12 eV at most, and only a higher one for 25. It found one for 1 of the 2 that had none.", "In 14 random cases with no spin in the narrower cells, VASP's r²SCAN+rVV10 gave the saddles' heights over their two ends within 0.008 eV of this program's on average (1.0% of their mean size), and 0.04 eV at worst."], "outcome": "The top is a saddle that was converged on DFT's forces, with a negative curvature along its mode. DFT relaxations from its two sides gave the structures before and after it. Those could stop at 0.05 eV/Å, so either may be a shelf and no true minimum.", "top_above_the_reactants_eV": {"covered": {"rev-vdW-DF2": 0.58, "r²SCAN+rVV10": 0.5, "optB88-vdW": 0.65, "RPBE": 0.89, "range": "0.39 eV, 60% of their mean size (0.15 eV without RPBE)"}, "clean": {"rev-vdW-DF2": 0.65, "r²SCAN+rVV10": 0.66, "optB88-vdW": 0.72, "RPBE": 0.61}}, "top_above_the_free_molecule_eV": {"covered": {"rev-vdW-DF2": -1.39, "r²SCAN+rVV10": -1.85, "optB88-vdW": -1.54, "RPBE": 0.77, "range": "2.62 eV, 189% of their mean size (0.46 eV without RPBE)", "signs": "differ, but only by RPBE's"}, "clean": {"rev-vdW-DF2": -3.59, "r²SCAN+rVV10": -4.28, "optB88-vdW": -3.33, "RPBE": -0.24}}, "rise_of_the_top_from_the_clean_face_eV": {"rev-vdW-DF2": 2.2, "r²SCAN+rVV10": 2.43, "optB88-vdW": 1.79, "RPBE": 1.02, "range": "1.41 eV, 76% of their mean size (0.64 eV without RPBE)", "signs": "agree"}, "rates": {"about": "By transition-state theory, at kT/h over the highest in free energy of the top and the two sides, with no tunnelling, diffusion or count of equivalent paths. Where two fragments meet, a constant is per site, and is to be multiplied by both coverages. The adsorbate's atoms vibrate harmonically on a rigid slab, with imaginary modes and those under 50 cm⁻¹ raised to that, which understates the entropy of what is loosely bound. They leave out the layer's own vibrations and the entropy of its arrangements. The products apart have no energy here, so no rise to them is counted.", "°C": [200, 300, 400], "forward": {"rev-vdW-DF2_zero_point_change_to_the_top_eV": -0.11, "rev-vdW-DF2_prefactor_over_the_top_at_300_°C_per_s": "2.4e+12", "log10_rate_constant_per_s": {"rev-vdW-DF2": [7.3, 8.2, 8.9], "r²SCAN+rVV10": [8.2, 9.0, 9.5], "optB88-vdW": [6.5, 7.6, 8.3], "RPBE": [4.0, 5.5, 6.5], "range": [4.2, 3.5, 3.0], "range_without_RPBE": [1.7, 1.4, 1.2]}}, "from_the_gas": {"about": "Of an ideal gas that is trapped at every collision, and then either leaves or takes this step, on 15 sites a nm². It assumes a free way to where the path begins, which may be a ready hole in the layer, so the real chance may be orders of magnitude lower.", "collisions_per_site_and_s_at_10_Pa": [4200.0, 3800.0, 3500.0], "log10_chance_per_collision_if_the_way_in_is_free": {"rev-vdW-DF2": [0.0, 0.0, 0.0], "r²SCAN+rVV10": [0.0, 0.0, 0.0], "optB88-vdW": [0.0, 0.0, 0.0], "RPBE": [-13.7, -12.2, -11.2], "range": [13.7, 12.2, 11.2], "range_without_RPBE": [0.0, 0.0, 0.0]}}}, "in_rev-vdW-DF2": {"apart": {"Ir(cod)(Cp)*": "C to 1 Ir"}, "along_the_path": {"before": {"eV_against_the_top_on_the_structures_mesh": -0.09, "parting_C22–H23_Å": 1.19, "bonded": "C to 1 Ir"}, "top": {"eV_against_the_top_on_the_structures_mesh": 0.0, "parting_C22–H23_Å": 1.44, "bonded": "C to 1 Ir"}, "after": {"eV_against_the_top_on_the_structures_mesh": -0.63, "parting_C22–H23_Å": 2.78, "bonded": "C to 1 Ir; H to 1 Ir"}}, "at_the_top": {"bonds_to_the_slab_Å": {"C22–Ir(s)": [2.1]}, "own_bonds_Å": {"Ir1–C2": 2.15, "Ir1–C4": 2.16, "C2–C4": 1.43, "C4–C6": 1.52, "C6–C9": 1.54, "Ir1–C12": 2.15, "C9–C12": 1.52, "Ir1–C14": 2.16, "C12–C14": 1.43, "C14–C16": 1.52, "C2–C19": 1.51, "C16–C19": 1.54, "Ir1–C22": 2.28, "Ir1–H23": 1.75, "Ir1–C24": 2.24, "C22–C24": 1.48, "Ir1–C26": 2.31, "C24–C26": 1.42, "Ir1–C28": 2.29, "C26–C28": 1.43, "Ir1–C30": 2.19, "C22–C30": 1.48, "C28–C30": 1.42}, "bader_charge_e": 0.59, "bader_charges_e": {"Ir1": 0.56, "C2": -0.08, "C4": -0.09, "C6": 0.05, "C9": 0.05, "C12": -0.08, "C14": -0.1, "C16": 0.05, "C19": 0.06, "C22": -0.17, "C24": -0.1, "C26": -0.05, "C28": -0.03, "C30": -0.1}, "work_function_eV": {"the_layer_alone": 6.82, "with_it": 5.14}, "wavenumbers_cm-1": "655i 23 37 47 57 72 94 133 173 189 199 225 249 261 302 315 344 388 395 418 483 488 515 553 591 621 681 693 771 776 802 810 815 823 824 835 864 876 887 895 901 916 961 981 985 996 998 1008 1029 1048 1059 1078 1093 1125 1149 1161 1169 1196 1221 1229 1256 1283 1287 1314 1317 1328 1346 1351 1386 1389 1409 1425 1434 1438 1444 1467 1638 2909 2913 2948 2958 2962 2984 2994 3003 3008 3021 3025 3039 3122 3144 3148 3162", "to_the_nearest_spectators_Å": ["H23–O(l) 2.32", "H31–O(l) 2.36", "H31–O(l) 2.52"], "structure_Å": "Ir1 0.00 0.00 3.34; C2 0.10 -1.80 4.50; H3 -0.75 -2.45 4.25; C4 1.18 -1.79 3.57; H5 1.04 -2.41 2.68; C6 2.63 -1.55 3.97; H7 3.28 -2.13 3.29; H8 2.80 -1.97 4.98; C9 3.02 -0.06 3.92; H10 3.77 0.18 4.70; H11 3.51 0.16 2.95; C12 1.83 0.87 4.06; H13 1.97 1.86 3.60; C14 0.91 0.77 5.14; H15 0.38 1.69 5.42; C16 1.06 -0.25 6.26; H17 0.74 0.20 7.21; H18 2.13 -0.50 6.38; C19 0.24 -1.52 5.98; H20 -0.77 -1.39 6.40; H21 0.68 -2.40 6.50; C22 -0.78 0.57 1.28; H23 0.54 0.16 1.69; C24 -1.01 1.67 2.24; H25 -0.57 2.67 2.16; C26 -1.94 1.26 3.23; H27 -2.33 1.88 4.04; C28 -2.26 -0.11 3.00; H29 -2.93 -0.73 3.59; C30 -1.52 -0.56 1.87; H31 -1.56 -1.57 1.46; Ir(s) -0.25 0.77 -0.74; O(l) 2.50 1.24 1.05; O(l) -3.64 -2.66 1.27; O(l) -0.44 -3.45 0.21"}}, "notes": ["Ir(cod)(Cp)* is bound differently on the clean face (Ir to 5 Ir; C to 1 Ir (×5)), so the two faces' values are of unlike states.", "The two faces' tops are bound in unlike ways, so their difference includes a change of path."], "doubts": ["The barrier to getting through the layer from the gas has no estimate here, and may be what limits this step.", "Some of these results are doubtful; see the notes after them."], "notes_on_the_results": {"doubts": ["Ir(cod)(Cp)* on the clean face has a ring that lies on the slab, and holds its Ir by only one carbon, so it's well on the way to splitting."]}, "run_times": ["a search for a fragment's layers with the learned potential PET-MAD (158 atoms): 4,424 s on 16 vCPUs (AMD EPYC).", "anneals by molecular dynamics, and relaxations with a learned potential, and not DFT (134 atoms): 85 s on one shared H100.", "relaxations with a learned potential, and not DFT (134 atoms): 1 s on one shared H100.", "rev-vdW-DF2 relaxation of a slab in our DFT code, 4 runs (134 atoms): 183 to 268 s each on 16 vCPUs (AMD EPYC, Intel Xeon).", "rev-vdW-DF2 single point on a slab in our DFT code, with a search for lower electronic states, 4 runs (134 to 165 atoms): 190 to 2,063 s each on 16 vCPUs (AMD EPYC, Intel Xeon).", "a search for a fragment's poses with the learned potential PET-MAD (151 atoms): 768 s on 16 vCPUs (AMD EPYC).", "a search for a step's saddles with the learned potential PET-MAD, 3 runs (151 to 165 atoms): 1,456 to 3,296 s each on 16 vCPUs (AMD EPYC, Intel Xeon).", "a search for a fragment's poses among spectators with the learned potential PET-MAD (165 atoms): 1,190 s on 16 vCPUs (Intel Xeon).", "rev-vdW-DF2 search for a saddle and its ends in our DFT code, with the learned potential PET-MAD choosing the steps (165 atoms): 5,507 s on 16 vCPUs (AMD EPYC).", "r²SCAN+rVV10 single point on a slab in our DFT code, with a search for lower electronic states, 2 runs (134 to 165 atoms): 558 to 704 s each on 16 vCPUs (Intel Xeon).", "optB88-vdW single point on a slab in our DFT code, with a search for lower electronic states, 2 runs (134 to 165 atoms): 205 to 206 s each on 16 vCPUs (AMD EPYC, Intel Xeon).", "RPBE single point on a slab in our DFT code, with a search for lower electronic states, 2 runs (134 to 165 atoms): 88 to 120 s each on 16 vCPUs (AMD EPYC, Intel Xeon).", "rev-vdW-DF2 force constants of an adsorbate by finite differences in our DFT code, 6 runs (165 atoms): 1,499 to 6,432 s each on 16 vCPUs (AMD EPYC, Intel Xeon)."]}